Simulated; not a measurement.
{"formula": "CaCoGe2", "space_group": "Cmcm", "property": "plasma frequency and Fermi velocity", "method": {"name": "r²SCAN", "program": "The DFT code and BoltzTraP2 26.3.1", "known_error": "In our tests on 28 metals, its plasma frequencies missed the measured ones by 13% in the median and were mostly too high, most of all in the magnets Fe and FeSn, at 1.7 and 2.6 times the measured."}, "notes": ["BoltzTraP2 interpolated the bands from 600 irreducible k-points. The sums over the Fermi surface are at 300 K, without spin–orbit coupling. The plasma frequency is Drude's, unscreened. All electrons are taken to have one mean free path λ, which isn't calculated. Correlations that make electrons heavier are left out.", "The remaining notes are on the crystal's structure and ground state.", "r²SCAN puts the magnetic metals Cr, Fe and Co too low in energy beside many of their compounds, so one that has been made can seem unstable, most of all where that element is among its competing phases."], "values": {"plasma_frequency_eV": 4.43, "rms_fermi_velocity_1e5_m_per_s": 4.99, "resistivity_times_mean_free_path_1e-16_ohm_m2": 12.9, "lowest_plasma_frequency_eV": 3.47, "highest_plasma_frequency_eV": 5.28, "resistivity_times_mean_free_path_along_best_axis_1e-16_ohm_m2": 9.15, "resistivity_times_mean_free_path_along_worst_axis_1e-16_ohm_m2": 19.7}, "structure": {"cell": {"a": 4.274, "b": 16.619, "c": 4.084}, "sites": [["Ca", "4c", 0, 0.1077, 0.25], ["Co", "4c", 0, 0.3178, 0.25], ["Ge", "4c", 0, 0.4544, 0.25], ["Ge", "4c", 0, 0.7508, 0.25]], "relaxed_in": "r²SCAN", "starting_structure": "a calculated one from the Alexandria database"}, "ground_state": {"method": "r²SCAN", "program": "dft", "energy_above_hull_meV_per_atom": 44, "magnetic_order": "none"}, "notes_on_the_results": {"notes": ["The plasma frequency is 5.28 eV along c, 4.36 along a and 3.47 along b, with a root mean square of 4.43. On their own k-mesh, these sums have 0.55 states per eV and atom at the Fermi level.", "The resistivity times λ is 9.15 × 10⁻¹⁶ Ω m² along c, 13.8 along a and 19.7 along b, with a harmonic mean of 12.9."]}, "run_times": {"this_property": ["r²SCAN single point with band energies (8 atoms, 320 k-points, bands at 102 k-points): 37 s on 4 vCPUs (Intel Xeon).", "r²SCAN single point with band energies, 4 runs (8 atoms, 320 k-points): from 10 s to 35 s (both of those: bands at 320 k-points) on 16 vCPUs, summing to 81 s.", "BoltzTraP2, band interpolation and Boltzmann transport, 3 runs (8 atoms, 6 bands): from 5 s (102 irreducible k-points) to 6 s (240 irreducible k-points) on 4 vCPUs (Intel Xeon), summing to 16 s.", "Together these used 25 vCPU-minutes."]}}